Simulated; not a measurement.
{"formula": "CeAgPb", "space_group": "P6_3mc", "property": "plasma frequency and Fermi velocity", "method": {"name": "r²SCAN", "program": "The DFT code and BoltzTraP2 26.3.1", "known_error": "In our tests on 28 metals, its plasma frequencies missed the measured ones by 13% in the median and were mostly too high, most of all in the magnets Fe and FeSn, at 1.7 and 2.6 times the measured."}, "notes": ["BoltzTraP2 interpolated the bands from 744 irreducible k-points. The sums over the Fermi surface are at 300 K, without spin–orbit coupling, averaged over magnetic domains. The plasma frequency is Drude's, unscreened. All electrons are taken to have one mean free path λ, which isn't calculated. Correlations that make electrons heavier are left out.", "These are the figures of the magnetic order that is given, and can change much with that order.", "Where Ce's 4f states lie at the Fermi level, their correlation can make the real velocity and plasma frequency far lower.", "The remaining notes are on the crystal's structure and ground state.", "r²SCAN leaves the 4f electron of trivalent Ce at the Fermi level, which can make an insulator a metal. A partly filled 4f shell has several states in r²SCAN, and a calculation can end in one that is up to 0.1 eV per atom above the lowest.", "r²SCAN can give a metal moments that are too large, or that the real one lacks, and can choose the wrong order."], "caution": "Some of these results are doubtful; see the notes after them.", "values": {"plasma_frequency_eV": 0.49, "rms_fermi_velocity_1e5_m_per_s": 2.49, "resistivity_times_mean_free_path_1e-16_ohm_m2": 557, "lowest_plasma_frequency_eV": 0.37, "highest_plasma_frequency_eV": 0.54, "resistivity_times_mean_free_path_along_best_axis_1e-16_ohm_m2": 485, "resistivity_times_mean_free_path_along_worst_axis_1e-16_ohm_m2": 794}, "structure": {"cell": {"a": 4.884, "c": 7.781}, "sites": [["Ce", "2a", 0, 0, 0], ["Ag", "2b", "1/3", "2/3", 0.1944], ["Pb", "2b", "1/3", "2/3", 0.7821]], "relaxed_in": "r²SCAN", "starting_structure": "a calculated one from the Materials Project"}, "ground_state": {"method": "r²SCAN", "program": "dft", "energy_above_hull_meV_per_atom": 0, "magnetic_order": "antiferromagnetic", "kind_of_order_is_decided_in_this_method": false}, "notes_on_the_results": {"notes": ["The plasma frequency is 0.54 eV in the ab plane and 0.37 along c, with a root mean square of 0.49. On their own k-mesh, these sums have 0.040 states per eV and atom at the Fermi level.", "The resistivity times λ is 485 × 10⁻¹⁶ Ω m² in the ab plane and 794 along c, with a harmonic mean of 557.", "In this method it has few carriers, whose number rests on a slight overlap of the bands, so these figures are only rough.", "The remaining notes are on the crystal's structure and ground state.", "The magnetic order is undecided, since the states that were compared may fill their orbitals differently."]}, "run_times": {"this_property": ["r²SCAN single point with band energies, 7 runs (12 atoms, 280 k-points, spin-polarised): from 2.1 min (bands at 125 k-points) to 8.2 min (bands at 744 k-points) on 16 vCPUs (AMD EPYC), summing to 31 min.", "BoltzTraP2, band interpolation and Boltzmann transport, 4 runs (12 atoms): from 6 s (20 bands, 52 irreducible k-points) to 8 s (20 bands, 744 irreducible k-points) on 4 vCPUs (AMD EPYC), summing to 26 s.", "Together these used 8.2 vCPU-hours."]}}